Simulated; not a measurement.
{"reaction": "ZnCpMe → ZnCp + Me", "what": "Loss of Me from (cyclopentadienyl)(methyl)zinc as a radical, in the gas", "ligands": {"Cp": "cyclopentadienyl", "Me": "methyl"}, "about": "Each species is calculated as one uncharged molecule in vacuum, in its lowest form found, whatever its form in a real solid, liquid or vapour. Molecules are chosen to fill series, and some have never been made.", "series": ["Loss of X from ZnCpX as a radical, in the gas", "Loss of Me from ZnMeZ as a radical, in the gas"], "method": {"program": "The DFT code, in Gaussian basis sets, with all electrons and scalar relativity (X2C).", "structures": "Shapes, conformers and spins were searched with the learned potential OrbMol-v2. The lowest few of each spin were then relaxed in PBE0-D3(BJ), which also gave the harmonic vibrations. That used x2c-TZVPPall on C and H, and the energies' basis on other atoms.", "energies": "Single points on those structures, each with a search for lower electronic states, in x2c-TZVPPall (quadruple zeta from K on) with added diffuse functions, and with no counterpoise correction. Open shells are unrestricted, and so is a singlet where that lowers it. Each species has the spin that is lowest in ωB97M-V, which is the main method. ωB97M(2) is a double hybrid.", "CCSD(T)": "On restricted Hartree–Fock orbitals, in x2c-TZVPPall, plus MP2's change on going to x2c-QZVPPall with added diffuse functions. Hf to Hg instead have cc-pwCVTZ-PP and cc-pwCVQZ-PP, with core potentials. The valence is correlated, with any shells just under it, and the rest is frozen. It isn't extrapolated to a complete basis.", "thermal_terms": "An ideal gas at 1 bar, of rigid rotors with PBE0-D3(BJ)'s unscaled harmonic vibrations. The entropy of modes under about 100 cm⁻¹ is damped by Grimme's formula. Only one conformer counts, so entropies and free energies of floppy molecules are rough. All the methods share these terms, and the spin–orbit shift.", "charges_and_bond_orders": "Intrinsic charges and spin populations come from the DFT code's own form of intrinsic atomic orbitals, and bond orders are Wiberg–Mayer indices in similar orbitals.", "spin_orbit_coupling": "Only degenerate radicals' first-order lowering is counted, from their PBE0 orbitals, or for a free atom from the DFT code's built-in PBE atom."}, "check_against_measurements": "Bonds like this one missed the check: ωB97M-V puts the first bonds of ZnEt2, CdMe2 and HgMe2 15 to 26% over their measured values, and CCSD(T) is high too. On 36 measured main-group bond enthalpies (nearly all to H, halogens or alkyls, and none of them to Ga or In), ωB97M-V is off by a mean of 10 kJ/mol (3.1%), and passes the marks that were set beforehand.", "check_of_the_search": "Of 139 random reactions that were searched again, with 2.5 times the effort and other random starts, 0 of 263 species and 2 of 32 saddles came out over 4 kJ/mol lower. The largest fall in a barrier was 41 kJ/mol (13%). The reaction enthalpies moved by a mean of 0.1 kJ/mol (0.04%). That leaves out 1 whose repeat hadn't ended.", "products_less_reactants": {"enthalpy_at_298_K_kJ_per_mol": {"ωB97M-V": 304.9, "PBE0-D3(BJ)": 292.8, "r²SCAN-D4": 281.9, "ωB97M(2)": 305.5, "CCSD(T)": 309.4}, "agreement": "The 5 values agree on its sign. They span 27 kJ/mol, or 9% of ωB97M-V's.", "its_parts_kJ_per_mol": {"ωB97M-V electronic energy": 318.0, "spin–orbit shift": 0.0, "PBE0-D3(BJ) zero-point energy": -16.2, "heating to 298 K": 3.2}, "PBE0-D3(BJ)_entropy_at_298_K_J_per_mol_K": 143, "ωB97M-V_Gibbs_energy_at_1_bar_kJ_per_mol": {"298 K": 262, "500 K": 230, "700 K": 198}, "D3(BJ)_dispersion's_part_of_PBE0's_value_kJ_per_mol": 5.7}, "the_broken_bond_in_PBE0-D3(BJ)": {"ligand": "Me", "distances_Å": {"Zn–C": 1.927}, "bond_order": 0.75, "relaxed_force_constant_N_per_m": 231, "ligand's_intrinsic_charge_e": -0.49, "ligand's_Bader_charge_e": -0.35, "electronic_energy_to_part_the_unrelaxed_fragments_kJ_per_mol": 340, "their_relaxation_afterwards_kJ_per_mol": {"the rest": -1, "the ligand": -34}}, "ceilings_on_the_rate": {"method": "A rough ceiling, as no path was searched: the equilibrium constant, times the rate at which the two products would rejoin if every collision of hard spheres 5 Å across did so, and at most kT/h. A barrier to rejoining, a change of spin or the need to line up makes the real rate lower, perhaps by powers of ten. It's the forward rate alone, in the high-pressure limit, so a small molecule at a reactor's pressure can be far slower, and a surface far faster. The rates aren't checked against measurements, and an error of 10 kJ/mol changes one 8-fold at 300 °C. The methods share their entropies, whose error can be tenfold too, and isn't in the spread.", "200 °C": {"log10_of_the_rate_per_s": {"ωB97M-V": -15.9, "PBE0-D3(BJ)": -14.6, "r²SCAN-D4": -13.4, "ωB97M(2)": -16.0, "CCSD(T)": -16.4}, "spread_across_methods_in_powers_of_ten": 3.0, "in_ωB97M-V": {"set_by": "the products' parting", "ΔH_kJ_per_mol": 305, "log10_of_the_prefactor_of_exp(−ΔH/RT)_per_s": 17.7}}, "300 °C": {"log10_of_the_rate_per_s": {"ωB97M-V": -10.0, "PBE0-D3(BJ)": -8.9, "r²SCAN-D4": -7.9, "ωB97M(2)": -10.0, "CCSD(T)": -10.4}, "spread_across_methods_in_powers_of_ten": 2.5, "in_ωB97M-V": {"set_by": "the products' parting", "ΔH_kJ_per_mol": 304, "log10_of_the_prefactor_of_exp(−ΔH/RT)_per_s": 17.8}}, "400 °C": {"log10_of_the_rate_per_s": {"ωB97M-V": -5.8, "PBE0-D3(BJ)": -4.9, "r²SCAN-D4": -4.0, "ωB97M(2)": -5.8, "CCSD(T)": -6.1}, "spread_across_methods_in_powers_of_ten": 2.1, "in_ωB97M-V": {"set_by": "the products' parting", "ΔH_kJ_per_mol": 303, "log10_of_the_prefactor_of_exp(−ΔH/RT)_per_s": 17.7}}}, "species": [{"species": "ZnCpMe", "name": "(cyclopentadienyl)(methyl)zinc", "formula": "C6H8Zn", "spin": "singlet", "starts_relaxed": {"by the learned potential": 24, "by DFT, until clearly higher": 1}, "in_PBE0-D3(BJ)": {"bonds_to_the_centre": [{"ligand": "Cp", "count": 1, "binds": "by 5 of its 5 possible donor atoms", "distances_Å": {"Zn–C": [2.253, 2.255, 2.256, 2.261, 2.261]}, "sum_of_those_bonds'_orders": 0.4, "ligand's_intrinsic_charge_e": -0.88}, {"ligand": "Me", "count": 1, "distances_Å": {"Zn–C": 1.927}, "bond_order": 0.75, "relaxed_force_constant_N_per_m": 231, "ligand's_intrinsic_charge_e": -0.49}], "angles_degrees": {"C–Zn–Cp": [179]}, "centre's_charge_e": {"intrinsic": 1.37, "Bader": 0.88}, "dipole_moment_D": 0.14, "highest_filled_level_eV": -6.75, "orbital_gap_eV": 6.44, "zero_point_energy_kJ_per_mol": 311.8, "entropy_at_298_K_J_per_mol_K": 364, "strongest_harmonic_infrared_bands_[cm⁻¹,km/mol]": [[582, 22], [716, 38], [807, 212], [1032, 44], [3056, 20]], "atoms_Å": "Zn 0.000 0.000 0.000; C -0.110 0.193 2.245; C 0.802 -0.844 1.928; C 1.883 -0.273 1.211; C 1.639 1.117 1.085; C 0.408 1.405 1.724; H -1.032 0.081 2.795; H 0.697 -1.885 2.194; H 2.744 -0.803 0.832; H 2.281 1.832 0.594; H -0.053 2.378 1.805; C -0.930 -0.305 -1.660; H -2.005 -0.188 -1.522; H -0.601 0.407 -2.418; H -0.738 -1.313 -2.029"}}, {"species": "ZnCp", "name": "(cyclopentadienyl)zinc", "formula": "C5H5Zn", "spin": "doublet", "⟨S²⟩_in_ωB97M-V": 0.751, "starts_relaxed": {"by the learned potential": 24, "by DFT, until clearly higher": 1}, "in_PBE0-D3(BJ)": {"bonds_to_the_centre": [{"ligand": "Cp", "count": 1, "binds": "by 5 of its 5 possible donor atoms", "distances_Å": {"Zn–C": [2.291, 2.291, 2.292, 2.292, 2.292]}, "sum_of_those_bonds'_orders": 0.44, "ligand's_intrinsic_charge_e": -0.91}], "centre's_charge_e": {"intrinsic": 0.91, "Bader": 0.52}, "centre's_intrinsic_spin_population": 0.9, "dipole_moment_D": 0.23, "highest_filled_level_eV": -5.8, "orbital_gap_eV": 3.09, "zero_point_energy_kJ_per_mol": 217.3, "entropy_at_298_K_J_per_mol_K": 313, "strongest_harmonic_infrared_bands_[cm⁻¹,km/mol]": [[146, 7], [291, 29], [805, 203], [1030, 34], [1152, 5]], "atoms_Å": "Zn 0.000 0.000 0.000; C 1.897 -1.172 -0.529; C 1.621 -1.382 0.845; C 1.721 -0.133 1.508; C 2.059 0.849 0.543; C 2.167 0.207 -0.715; H 1.911 -1.930 -1.296; H 1.388 -2.328 1.308; H 1.577 0.038 2.564; H 2.217 1.899 0.736; H 2.423 0.682 -1.650"}}, {"species": "Me", "name": "methyl radical", "formula": "CH3", "smiles": "[CH3]", "spin": "doublet", "⟨S²⟩_in_ωB97M-V": 0.753}], "run_times": ["search over shapes, conformers and spins, with the learned potential OrbMol-v2, 3 runs (4 to 15 atoms): 14 to 40 s each on 4 vCPUs (AMD EPYC, Intel Xeon).", "PBE0-D3(BJ) relaxations and vibrations, in the DFT code (15 atoms): 122 s on 8 vCPUs (AMD EPYC).", "single points in four functionals, with PBE0's charges and bond orders, in the DFT code (15 atoms): 89 s on 8 vCPUs (AMD EPYC).", "PBE0-D3(BJ) relaxations and vibrations, in the DFT code, 2 runs (4 to 11 atoms): 14 to 157 s each on 4 vCPUs (AMD EPYC, Intel Xeon).", "single points in four functionals, with PBE0's charges and bond orders, in the DFT code, 2 runs (4 to 11 atoms): 15 to 103 s each on 4 vCPUs (AMD EPYC).", "CCSD(T) in a triple-zeta basis, and MP2 in a quadruple-zeta one, in the DFT code, 2 runs (11 to 15 atoms): 273 to 620 s each on 16 vCPUs (AMD EPYC, Intel Xeon).", "CCSD(T) in a triple-zeta basis, and MP2 in a quadruple-zeta one, in the DFT code (4 atoms): 4 s on 4 vCPUs (AMD EPYC).", "PBE0-D3(BJ) single points of the two unrelaxed fragments, in the DFT code (11 atoms): 8 s on 4 vCPUs (AMD EPYC)."]}